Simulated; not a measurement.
{"series": "Capture at the levels of Sn_Y in bixbyite Y₂O₃", "what_changes": "the charge", "about": "These values are gathered from the members' own records, and the series may have further members that aren't given here. A pair of members is compared in the methods that have both. The methods disagree on it if two put it in opposite orders, each by more than any stated margin, and it's otherwise too close to tell if one is within that margin. Signs are counted likewise. A percentage is null where the mean size is within the margin. Agreement between methods doesn't show that they're right.", "quantities": [{"quantity": "the level above the valence band, in eV", "methods_and_checks": ["DFT, in supercells of 120 to 224 sites, with the screened hybrid HSE06, r²SCAN with 1/ε∞ of exact exchange (DD-r²SCAN), the middle-range hybrid HISS and plain r²SCAN. Each has its own band edges and its own curves, along the line between the two charges' minima. A small v is a vacancy. HSE06's levels passed their lab check, missing 55 measured ones, mostly in Si, Ge and GaN, by 0.13 eV on average (10% of the gap), while HISS's and r²SCAN's failed it. HSE06's differences within a host missed by 0.14 eV, nearly their own mean size, its only three in oxides were about 0.4 eV too shallow, and no gate oxide or silicon nitride was checked."], "members": [{"member": "(+1/0)", "note": "It lies on site 1 of Y's 2 kinds (6 O at a mean 2.28 Å in the crystal). 0 is never the stable charge.", "HSE06": 4.47, "DD-r²SCAN": 5.38, "HISS": 5.33, "r²SCAN": 3.72}, {"member": "(0/-1)", "note": "It lies on site 1 of Y's 2 kinds (6 O at a mean 2.28 Å in the crystal). 0 is never the stable charge.", "HSE06": 3.52, "DD-r²SCAN": 4.34, "HISS": 4.19, "r²SCAN": 2.87}, {"member": "(-1/-2)", "note": "It lies on site 1 of Y's 2 kinds (6 O at a mean 2.28 Å in the crystal). -2 is never the stable charge.", "HSE06": 5.38, "DD-r²SCAN": 6.1, "HISS": 6.05, "r²SCAN": 4.64}, {"member": "(-2/-3)", "note": "It lies on site 2 of Y's 2 kinds (6 O at a mean 2.28 Å in the crystal). -2 is never the stable charge.", "HSE06": 5.3, "DD-r²SCAN": 6.08, "HISS": 5.97, "r²SCAN": 4.57}], "agreement": {"margin": 0.03, "all methods": {"on_each_member's_sign": {"agree": 4, "disagree": 0}, "on_each_pair's_order": {"agree": 5, "disagree": 0}}, "DD-r²SCAN against HSE06": {"on_each_member's_sign": {"agree": 4, "disagree": 0}, "on_each_pair's_order": {"agree": 5, "disagree": 0}, "mean_difference": 0.807, "mean_absolute_difference_as_percent_of_the_mean_size": 17.3, "mean_absolute_difference_in_changes_between_members_as_percent_of_their_mean_size": 9.5}, "HISS against HSE06": {"on_each_member's_sign": {"agree": 4, "disagree": 0}, "on_each_pair's_order": {"agree": 6, "disagree": 0}, "mean_difference": 0.718, "mean_absolute_difference_as_percent_of_the_mean_size": 15.4, "mean_absolute_difference_in_changes_between_members_as_percent_of_their_mean_size": 8.9}, "r²SCAN against HSE06": {"on_each_member's_sign": {"agree": 4, "disagree": 0}, "on_each_pair's_order": {"agree": 6, "disagree": 0}, "mean_difference": -0.717, "mean_absolute_difference_as_percent_of_the_mean_size": 15.4, "mean_absolute_difference_in_changes_between_members_as_percent_of_their_mean_size": 4.8}}}, {"quantity": "the mean of the two charges' relaxation energies, in eV", "methods_and_checks": ["DFT, in supercells of 120 to 224 sites, with the screened hybrid HSE06, r²SCAN with 1/ε∞ of exact exchange (DD-r²SCAN), the middle-range hybrid HISS and plain r²SCAN. Each has its own band edges and its own curves, along the line between the two charges' minima. A small v is a vacancy. These missed their lab check: 20 in HSE06, mostly in GaN, were too large by 0.17 eV on average (53% of their mean), as an offset and not a factor, though changes within a host were good to 28%."], "members": [{"member": "(+1/0)", "note": "It lies on site 1 of Y's 2 kinds (6 O at a mean 2.28 Å in the crystal). 0 is never the stable charge. HSE06's, DD-r²SCAN's, HISS's and r²SCAN's rest on an extended curve.", "HSE06": 1.33, "DD-r²SCAN": 1.53, "HISS": 1.42, "r²SCAN": 1.17}, {"member": "(0/-1)", "note": "It lies on site 1 of Y's 2 kinds (6 O at a mean 2.28 Å in the crystal). 0 is never the stable charge.", "HSE06": 1.38, "DD-r²SCAN": 1.47, "HISS": 1.52, "r²SCAN": 1.3}, {"member": "(-1/-2)", "note": "It lies on site 1 of Y's 2 kinds (6 O at a mean 2.28 Å in the crystal). -2 is never the stable charge. HSE06's, DD-r²SCAN's, HISS's and r²SCAN's rest on an extended curve.", "HSE06": 1.3, "DD-r²SCAN": 1.53, "HISS": 1.48, "r²SCAN": 1.24}, {"member": "(-2/-3)", "note": "It lies on site 2 of Y's 2 kinds (6 O at a mean 2.28 Å in the crystal). -2 is never the stable charge.", "HSE06": 0.89, "DD-r²SCAN": 0.91, "HISS": 0.93, "r²SCAN": 0.84}], "agreement": {"margin": 0.03, "all methods": {"on_each_member's_sign": {"agree": 4, "disagree": 0}}, "DD-r²SCAN against HSE06": {"on_each_member's_sign": {"agree": 4, "disagree": 0}, "mean_difference": 0.135, "mean_absolute_difference_as_percent_of_the_mean_size": 11.0, "mean_absolute_difference_in_changes_between_members_as_percent_of_their_mean_size": 49.3}, "HISS against HSE06": {"on_each_member's_sign": {"agree": 4, "disagree": 0}, "on_each_pair's_order": {"agree": 5, "disagree": 0}, "mean_difference": 0.112, "mean_absolute_difference_as_percent_of_the_mean_size": 9.2, "mean_absolute_difference_in_changes_between_members_as_percent_of_their_mean_size": 31.3}, "r²SCAN against HSE06": {"on_each_member's_sign": {"agree": 4, "disagree": 0}, "on_each_pair's_order": {"agree": 5, "disagree": 0}, "mean_difference": -0.0875, "mean_absolute_difference_as_percent_of_the_mean_size": 7.1, "mean_absolute_difference_in_changes_between_members_as_percent_of_their_mean_size": 23.3}}}, {"quantity": "the classical barrier to capturing an electron, in eV, where the level is in the gap and the curves give one under 2.5", "methods_and_checks": ["DFT, in supercells of 120 to 224 sites, with the screened hybrid HSE06, r²SCAN with 1/ε∞ of exact exchange (DD-r²SCAN), the middle-range hybrid HISS and plain r²SCAN. Each has its own band edges and its own curves, along the line between the two charges' minima. A small v is a vacancy. These missed their lab check: half of 16 in HSE06 were 0.12 to 2.3 eV where the measured activation energy is under 0.09, so a high one doesn't show that the real capture is slow."], "members": [{"member": "(+1/0)", "note": "It lies on site 1 of Y's 2 kinds (6 O at a mean 2.28 Å in the crystal). 0 is never the stable charge. HSE06's, DD-r²SCAN's, HISS's and r²SCAN's rest on an extended curve.", "HSE06": 0.0, "DD-r²SCAN": 0.03, "HISS": 0.0, "r²SCAN": 0.0}, {"member": "(0/-1)", "note": "It lies on site 1 of Y's 2 kinds (6 O at a mean 2.28 Å in the crystal). 0 is never the stable charge. DD-r²SCAN's rests on an extended curve.", "r²SCAN": 0.08}, {"member": "(-1/-2)", "note": "It lies on site 1 of Y's 2 kinds (6 O at a mean 2.28 Å in the crystal). -2 is never the stable charge. DD-r²SCAN's rests on an extended curve."}, {"member": "(-2/-3)", "note": "It lies on site 2 of Y's 2 kinds (6 O at a mean 2.28 Å in the crystal). -2 is never the stable charge.", "HSE06": 0.08, "DD-r²SCAN": 0.01, "HISS": 0.06}]}, {"quantity": "the classical barrier to capturing a hole, in eV, where the level is in the gap and the curves give one under 2.5", "methods_and_checks": ["DFT, in supercells of 120 to 224 sites, with the screened hybrid HSE06, r²SCAN with 1/ε∞ of exact exchange (DD-r²SCAN), the middle-range hybrid HISS and plain r²SCAN. Each has its own band edges and its own curves, along the line between the two charges' minima. A small v is a vacancy. These missed their lab check: half of 16 in HSE06 were 0.12 to 2.3 eV where the measured activation energy is under 0.09, so a high one doesn't show that the real capture is slow."], "members": [{"member": "(+1/0)", "note": "It lies on site 1 of Y's 2 kinds (6 O at a mean 2.28 Å in the crystal). 0 is never the stable charge."}, {"member": "(0/-1)", "note": "It lies on site 1 of Y's 2 kinds (6 O at a mean 2.28 Å in the crystal). 0 is never the stable charge."}, {"member": "(-1/-2)", "note": "It lies on site 1 of Y's 2 kinds (6 O at a mean 2.28 Å in the crystal). -2 is never the stable charge. HSE06's is over 2.5."}, {"member": "(-2/-3)", "note": "It lies on site 2 of Y's 2 kinds (6 O at a mean 2.28 Å in the crystal). -2 is never the stable charge. HSE06's is over 2.5."}]}]}